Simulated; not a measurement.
{"formula": "Nb2Te6I", "space_group": "P2_1/c", "property": "refractive index and optical absorption", "method": {"name": "r²SCAN+rVV10 by independent particles, moved to HSE06's gap, without excitons, local fields, phonons or spin–orbit coupling", "program": "dft", "known_error": "In our tests on 54 crystals with direct gaps over 1.2 eV, it missed the refractive index measured below the gap by 3% on average, while Abbe numbers were about a quarter too high, and absorption near the edge was often only half the measured."}, "notes": ["Local fields would lower the index and the absorption most for light polarised perpendicular to its layers. In our tests on four layered semiconductors, that index less the one within the layers was 0.2 to 0.6 too high, so a large birefringence may be half the real one, and a small one many times too small or of the wrong sign. If p, d or f levels of Te and I form a band edge, spin–orbit coupling mixes them, which can brighten a weak or forbidden transition, though not one that parity forbids, and can shrink the spread between polarisations.", "The onsets share the error of HSE06's gap. We have no test on such crystals, and in our tests on other compounds of early transition metals HSE06 was usually wider than the measured gap, mostly an edge of absorption, by 0.4 to 1.0 eV.", "The remaining notes are on the crystal's structure and ground state.", "Without spin–orbit coupling, a narrow gap in r²SCAN+rVV10 of a compound of Sb, Te, Hg or Tl can be too wide as well as too narrow."], "caution": "Some of these results are doubtful; see the notes after them.", "structure": {"cell": {"a": 9.26, "b": 13.567, "c": 9.673, "beta": 112.33}, "sites": [["Nb", "4e", 0.0244, 0.0247, 0.3686], ["Nb", "4e", 0.3252, 0.5073, 0.3711], ["Te", "4e", 0.0454, 0.0675, 0.9119], ["Te", "4e", 0.1249, 0.6909, 0.2729], ["Te", "4e", 0.1506, 0.1424, 0.6416], ["Te", "4e", 0.2585, 0.6018, 0.0889], ["Te", "4e", 0.4161, 0.5897, 0.6623], ["Te", "4e", 0.4564, 0.1662, 0.0311], ["I", "4e", 0.313, 0.0837, 0.3463]], "relaxed_in": "r²SCAN+rVV10", "starting_structure": "a calculated one from the Materials Project"}, "values": {"refractive_index_at_long_wavelengths": 3.78, "electronic_permittivity": 14.3, "refractive_index_at_589_nm": 4.02, "refractive_index_at_589_nm_by_polarisation": {"at 36° from a": 3.71, "along b": 4.11, "at 14° from c": 4.26}, "birefringence_at_long_wavelengths": 0.53, "birefringence_at_589_nm": 0.549, "abbe_number": null, "onset_of_direct_absorption_at_1_per_μm_eV": 1.11, "onset_above_band_gap_eV": 0.07, "onset_of_direct_absorption_at_10_per_μm_eV": 1.27, "direct_absorption_at_589_nm_per_μm": 28, "efficiency_of_an_ideal_solar_cell_0.5_μm_thick_by_direct_absorption_percent": 30.2}, "ground_state": {"method": "r²SCAN+rVV10", "program": "dft", "energy_above_hull_meV_per_atom": 0, "magnetic_order": "none"}, "notes_on_the_results": {"notes": ["Every transition is moved up by 0.37 eV, which makes the least direct gap 1.03 eV, as in HSE06. That is also its band gap.", "The transition across r²SCAN+rVV10's least direct gap, at Γ, is weak: its Kane energy 2|p|²/m is 0.02 eV, as a mean over polarisations. The first transition at that point whose mean Kane energy is 1 eV or more lies 0.08 eV higher.", "Some polarisation reaches 1 per μm at 1.09 eV, and at 1.25 eV all of them do, a spread of 0.16 eV. The first polarisation lies at 31° from a and the last along b, 90° apart.", "Up to 8 eV, the mean ε₂, smoothed by 0.1 eV, has a peak of 13 at 3.1 eV.", "Light of 589 nm lies above the direct gap, so the index there is the real part of a complex one, which we haven't tested and which can change fast with the wavelength. The mean index doesn't rise from 656 nm to 486, where it is 4.01 and 3.74, so it has no Abbe number.", "Sunlight (AM1.5G) offers 46.5 mA/cm² above the band gap of 1.03 eV, of which a film 500 nm thick on a mirror, with no reflection at its front, absorbs 44.2. With only the radiative loss of a perfect absorber with that gap, a film's efficiency would be 30.2%.", "Spin–orbit coupling, which is left out, narrows the least direct gap by 0.10 eV, and may move the onsets by as much.", "The remaining notes are on the crystal's structure and ground state.", "The ground state's band edges weren't searched for again with spin–orbit coupling, so its gap with that may be too wide."]}, "run_times": {"this_property": ["HSE06 single point with band energies (36 atoms, 4 k-points, bands at 9 k-points): 2.5 min on 32 vCPUs (Intel Xeon).", "HSE06 single point (36 atoms, 4 k-points): 50 s on 32 vCPUs (Intel Xeon).", "r²SCAN+rVV10 single point with independent-particle optics (36 atoms, 32 k-points, 512 bands, k·p interpolation between the k-points): 4.3 min on 16 vCPUs (Intel Xeon).", "r²SCAN+rVV10 single point with independent-particle optics (36 atoms, 32 k-points, 1 k-point for the optics, 97 empty bands): 2.9 min on 16 vCPUs (Intel Xeon).", "Together these used 3.7 vCPU-hours."]}}